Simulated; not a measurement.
{"formula": "GeTe", "space_group": "R-3m", "property": "optical response and colour of a metal", "method": {"name": "r²SCAN+rVV10", "program": "dft", "known_error": "In our tests on 21 metals, its reflectance near 633 nm missed the measured one by 4 percentage points in the median, but by 19 to 28 in copper, TiN and AuAl₂, and in an earlier test by 38 in VN."}, "notes": ["The spectrum is that of independent particles, without local fields or spin–orbit coupling. The free electrons' damping isn't calculated, but taken as 0.1 eV. The transitions between bands are smeared by 0.1 eV, and their lifetimes, which would smooth peaks and dips, are left out.", "A reflectance is a flat surface's at normal incidence, and the colour is that of its mirror reflection in daylight. They and ε are means over polarisations. The film is free-standing and has that mean ε, and the sunlight is AM1.5G. The sphere is far smaller than the wavelength, and a value for a range is a mean over photon energy.", "Local fields would change ε most for light polarised perpendicular to its layers."], "caution": "Some of these results are doubtful; see the notes after them.", "structure": {"cell": {"a": 4.002, "c": 24.623}, "sites": [["Ge", "6c", 0, 0, 0.204], ["Te", "6c", 0, 0, 0.4024]], "relaxed_in": "r²SCAN+rVV10", "starting_structure": "a calculated one from the Alexandria database"}, "values": {"unscreened_plasma_energy_of_free_electrons_eV": null, "polarisation_of_plasmon_and_onset": "none, as they are those of the mean ε", "lowest_plasmon_eV": null, "interband_onset_eV": 0.55, "reflectance_percent": {"450 nm": 55, "550 nm": 49, "633 nm": 47, "650 nm": 47}, "permittivity_at_633_nm": {"ε1": 21, "ε2": 16}, "interband_ε2": {"0.5 eV": 0.45, "0.75 eV": 5.4, "1 eV": 10, "1.25 eV": 12, "1.5 eV": 13, "2 eV": 16, "3 eV": 28, "5 eV": 6.1}, "colour_CIELAB": {"L*": 76, "a*": 0, "b*": -5, "C*": 5}, "sunlight_absorbed_by_an_opaque_piece_percent": 51, "daylight_through_a_10_nm_film_percent": 19, "width_of_hyperbolic_range_eV": 0.0, "absorption_of_a_small_sphere_in_water_um2_per_um3": {"400 to 700 nm": 5.8, "700 to 1350 nm": 1.8}, "mean_interband_ε2_from_800_to_2500_nm": 8.7}, "ground_state": {"method": "r²SCAN+rVV10", "program": "dft", "energy_above_hull_meV_per_atom": 0, "magnetic_order": "none"}, "notes_on_the_results": {"notes": ["In this method it is a semimetal, whose few free carriers depend on how the Fermi level is smeared. Their plasma energy comes out about 0.9 eV (1.0 across c and 0.7 along c), which is too rough to count as a value, and the plasmon gets none either.", "Up to 8 eV, the mean ε₂ of the transitions between bands has local peaks of 31 at 2.6 eV, 30 at 3.2 eV and 4.8 at 6.9 eV. It first reaches 1 at 0.55 eV.", "The absorption of a small sphere of it in water has no strong, clear peak between 0.5 and 5 eV, but rises to 75 μm² per μm³ by 5 eV. The sphere's plasmon needs ε₁ near −3.5 and a small ε₂.", "From 3.09 eV to 3.66 eV, ε₁ is negative for one polarisation and positive for another. But to count as hyperbolic it has to be larger in size than ε₂ in both, and no such range is 0.05 eV wide. Within that stretch it comes nearest at 3.40 eV, where ε is −13 + 28i across c and 14 + 28i along c."]}, "run_times": {"this_property": ["r²SCAN+rVV10 single point with independent-particle optics (4 atoms, 578 k-points, 32 empty bands): 22 min on 4 vCPUs (AMD EPYC)."]}}